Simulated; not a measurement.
{"formula": "Na3Y2ScO6", "space_group": "C2/m", "property": "spin–orbit splittings at the band edges", "method": {"name": "r²SCAN with spin–orbit coupling", "program": "dft", "known_error": "In our tests on 11 semiconductors with no atom heavier than tellurium, r²SCAN's split-off energies were typically 5% under the measured ones (in Carrier and Wei, arXiv:cond-mat/0403409), while its gaps are usually too narrow, and its spin splittings have had only one test against measurement (Sakano et al., arXiv:1205.3005)."}, "notes": ["The bands, and so the gap, were made self-consistent with spin–orbit coupling, with no atom moved.", "The crystal has an inversion, which with time reversal keeps every level twofold, so no band's spins are split.", "Coordinates of k are in the reciprocal axes of the conventional cell.", "The remaining notes are on the crystal's structure and ground state.", "The gap in r²SCAN is typically 20 to 30% too narrow, by our tests."], "values": {"r²SCAN_gap_without_the_coupling_eV": 4.91, "r²SCAN_gap_with_the_coupling_eV": 4.9, "valence_top_at": "Γ", "conduction_bottom_at": "zone-boundary point k = (0, 1, 0)", "valence_spin_splitting_meV": 0, "valence_spin_splitting_coefficient_α_eV_Å": 0, "conduction_spin_splitting_meV": 0, "conduction_spin_splitting_coefficient_α_eV_Å": 0}, "structure": {"cell": {"a": 5.753, "b": 9.974, "c": 5.79, "beta": 109.2}, "sites": [["Na", "2a", 0, 0, 0], ["Na", "4g", 0, 0.3399, 0], ["Y", "4h", 0, 0.1669, 0.5], ["Sc", "2d", 0, 0.5, 0.5], ["O", "4i", 0.2507, 0, 0.7081], ["O", "8j", 0.2287, 0.3409, 0.7104]], "relaxed_in": "r²SCAN", "starting_structure": "a calculated one from the Alexandria database"}, "ground_state": {"method": "r²SCAN", "program": "dft", "energy_above_hull_meV_per_atom": 20, "magnetic_order": "none"}, "notes_on_the_results": {"notes": ["Without the coupling, neither edge is a threefold level that lies clear of the other bands, so no split-off energy is given."]}, "run_times": {"this_property": ["r²SCAN+SOC single point with band energies (12 atoms, 4×4×4 k-mesh, with a search for the band edges over many further k-points): 18 s on 16 vCPUs (Intel Xeon)."]}}